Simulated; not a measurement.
{"formula": "Sr4SeS3", "space_group": "C2/m", "property": "refractive index and optical absorption", "method": {"name": "r²SCAN+rVV10 by independent particles, moved to HSE06's gap, without excitons, local fields, phonons or spin–orbit coupling", "program": "dft", "known_error": "In our tests on 54 crystals with direct gaps over 1.2 eV, it missed the refractive index measured below the gap by 3% on average, while Abbe numbers were about a quarter too high, and absorption near the edge was often only half the measured."}, "notes": ["The onsets share the error of HSE06's gap. In our tests on 150 semiconductors to which it gave 1 to 4 eV, HSE06 missed the measured gap by 0.3 eV on average, and was up to about 1 eV too narrow in ionic ones.", "Coordinates of k are in the reciprocal axes of the conventional cell.", "The remaining notes are on the crystal's structure and ground state.", "The gap in r²SCAN+rVV10 is typically 20 to 30% too narrow, by our tests."], "caution": "Some of these results are doubtful; see the notes after them.", "structure": {"cell": {"a": 14.241, "b": 4.293, "c": 7.44, "beta": 100.04}, "sites": [["Sr", "4i", 0.1255, 0, 0.3804], ["Sr", "4i", 0.3714, 0, 0.129], ["Se", "2a", 0, 0, 0], ["S", "2d", 0, 0.5, 0.5], ["S", "4i", 0.2514, 0, 0.7491]], "relaxed_in": "r²SCAN+rVV10", "starting_structure": "a calculated one from the Materials Project"}, "values": {"refractive_index_at_long_wavelengths": 2.1, "electronic_permittivity": 4.42, "refractive_index_at_589_nm": 2.19, "birefringence_at_long_wavelengths": 0.001, "birefringence_at_589_nm": 0.001, "abbe_number": 17, "onset_of_direct_absorption_at_1_per_μm_eV": 3.78, "onset_above_band_gap_eV": 0.51, "onset_of_direct_absorption_at_10_per_μm_eV": 3.98, "direct_absorption_at_589_nm_per_μm": 0, "efficiency_of_an_ideal_solar_cell_0.5_μm_thick_by_direct_absorption_percent": 0.4}, "ground_state": {"method": "r²SCAN+rVV10", "program": "dft", "energy_above_hull_meV_per_atom": 5, "magnetic_order": "none"}, "notes_on_the_results": {"notes": ["Every transition is moved up by 0.56 eV, which makes the least direct gap 3.67 eV, as in HSE06. The band gap in HSE06 is 3.27 eV, and without phonons nothing is absorbed between the two.", "The transition across r²SCAN+rVV10's least direct gap, at the zone-boundary point k = (1, 0, 0), is weak: its Kane energy 2|p|²/m is 0.89 eV, as a mean over polarisations. The first transition at that point whose mean Kane energy is 1 eV or more lies 0.21 eV higher.", "Some polarisation reaches 1 per μm at 3.68 eV, and at 3.82 eV all of them do, a spread of 0.14 eV. The first polarisation lies along b and the last at 23° from c, 90° apart.", "Up to 11 eV, the mean ε₂, smoothed, has peaks of 6.5 at 7.2 eV and 6.8 at 8.0 eV.", "Spin–orbit coupling, which is left out, narrows the band gap by 0.06 eV, and may move the onsets by as much."]}, "run_times": {"this_property": ["HSE06 single point (8 atoms, 48 k-points): 13 s on 16 vCPUs (AMD EPYC).", "r²SCAN+rVV10 single point with independent-particle optics, 2 runs (8 atoms, 80 k-points): 19 s (1 k-point for the optics, 38 empty bands) and 3.1 min (61 empty bands) on 4 vCPUs (AMD EPYC).", "Together these used 17 vCPU-minutes."]}}